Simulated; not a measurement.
{"formula": "CaMgBi2", "space_group": "I4/mmm", "property": "optical response and colour of a metal", "method": {"name": "r²SCAN+rVV10", "program": "dft", "known_error": "In our tests on 21 metals, its reflectance near 633 nm missed the measured one by 4 percentage points in the median, but by 19 to 28 in copper, TiN and AuAl₂, and in an earlier test by 38 in VN."}, "notes": ["The spectrum is that of independent particles, without local fields or spin–orbit coupling. The free electrons' damping isn't calculated, but taken as 0.1 eV. The transitions between bands are smeared by 0.1 eV, and their lifetimes, which would smooth peaks and dips, are left out.", "A reflectance is a flat surface's at normal incidence, and the colour is that of its mirror reflection in daylight. They and ε are means over polarisations. The film is free-standing and has that mean ε, and the sunlight is AM1.5G. The sphere is far smaller than the wavelength, and a value for a range is a mean over photon energy. The dip is the lowest clear local minimum from 390 to 750 nm, and its place is only rough.", "The lowest plasmon is taken as the first energy at which ε₁ rises through zero with an ε₂ under 2, or under 5 if that zero is sharp. The strongest peak of energy loss can lie far higher."], "values": {"unscreened_plasma_energy_of_free_electrons_eV": 4.38, "least_unscreened_plasma_energy_over_polarisations_eV": 0.5, "polarisation_of_plasmon_and_onset": "across c", "lowest_plasmon_eV": 1.67, "interband_onset_eV": null, "width_of_clear_window_above_plasmon_eV": 0.0, "reflectance_percent": {"450 nm": 49, "550 nm": 39, "633 nm": 29, "650 nm": 28}, "permittivity_at_633_nm": {"ε1": 11, "ε2": 5.1}, "dip_in_reflectance": {"wavelength_nm": 700, "reflectance_percent": 27}, "interband_ε2": {"0.5 eV": 8.3, "0.75 eV": 5.5, "1 eV": 5.7, "1.25 eV": 3.1, "1.5 eV": 2.9, "2 eV": 5.0, "3 eV": 23, "5 eV": 7.0}, "colour_CIELAB": {"L*": 68, "a*": -5, "b*": -12, "C*": 13}, "sunlight_absorbed_by_an_opaque_piece_percent": 50, "daylight_through_a_10_nm_film_percent": 36, "width_of_hyperbolic_range_eV": 1.2, "absorption_of_a_small_sphere_in_water_um2_per_um3": {"400 to 700 nm": 8.3, "700 to 1350 nm": 12}, "mean_interband_ε2_from_800_to_2500_nm": 4.9}, "structure": {"cell": {"a": 4.533, "c": 22.905}, "sites": [["Ca", "4e", 0, 0, 0.1098], ["Mg", "4d", 0, 0.5, 0.25], ["Bi", "4c", 0, 0.5, 0], ["Bi", "4e", 0, 0, 0.3337]], "relaxed_in": "r²SCAN+rVV10", "starting_structure": "a calculated one from the Alexandria database"}, "ground_state": {"method": "r²SCAN+rVV10", "program": "dft", "energy_above_hull_meV_per_atom": 37, "magnetic_order": "none"}, "notes_on_the_results": {"notes": ["The free electrons' plasma energy is 4.38 eV (5.4 across c and 0.5 along c). The plasmon is given for light polarised across c, where the crystal conducts best. With the transitions between bands, the lowest plasmon lies at 1.67 eV, where that polarisation's ε₁ rises through zero and ε₂, with the free electrons' part, is 3.5. With such a loss a zero counts only if its width is under a fifth of its energy, and this one's width is 0.30 eV, which depends on the assumed damping. By axis, the lowest plasmons are: 1.67 eV across c and none under 8 eV (a zero at 4.00 eV is too damped) along c.", "Up to 8 eV, the mean ε₂ of the transitions between bands has a local peak of 23 at 3.0 eV. For light polarised across c, the ε₂ of the transitions between bands is already over 1 at 0.3 eV, the lowest energy that is looked at, so no onset is given. It is over 1 at the plasmon, so no clear window, in which it would stay under 1, opens there.", "At 633 nm, by axis, ε is 5.6 + 4.1i across c and 21 + 7.1i along c. Depending on the polarisation, it reflects 23% across c and 43% along c, a contrast of 20 points.", "Between 0.5 and 5 eV, a small sphere of it in water absorbs with its most prominent peak at 1.54 eV, where its cross-section for each volume is 29 μm² per μm³ and ε is −3.0 + 3.8i for the polarisation that absorbs most. By 5 eV that cross-section has risen further, to 80. The sphere's plasmon needs ε₁ near −3.5 and a small ε₂.", "From 0.3 eV, the lowest energy that is looked at, to 1.50 eV the crystal is hyperbolic: ε₁ is negative for one polarisation and positive for another, and in both larger in size than ε₂. The loss matters least at 0.64 eV, where ε is −68 + 17i across c and 15 + 1.5i along c. Its upper end is set by the negative ε₁, and just beyond it ε is −3.7 + 3.9i across c."]}, "run_times": {"this_property": ["r²SCAN+rVV10 single point with independent-particle optics (8 atoms, 256 k-points, 128-point k-mesh for the optics, 125 bands, k·p interpolation between the k-points): 2.2 min on 4 vCPUs (Intel Xeon)."]}}